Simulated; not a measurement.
{"formula": "Na2SnBr5", "space_group": "Cmcm", "property": "Bader charges", "method": {"name": "r²SCAN+rVV10, with Bader's analysis of the density", "program": "our DFT code", "known_error": "In our tests on over 100 crystals, our DFT code's and VASP's mean charges of an element differed by 0.01 e in the median, and by about 0.3 e at most, in perchlorates, where our DFT code's match a calculation with all the electrons."}, "notes": ["Sites are numbered by element in the order of the structure's list, and are given only where an element's atoms differ by 0.05 e or more.", "A Bader charge is not an oxidation state: in a salt it's usually smaller, and in an alloy it also counts how the atoms share the space.", "Our own script averages the atoms' charges, and gives any maximum of the density on a bond between two like atoms of a non-metal or metalloid to those atoms.", "Electrons between the atoms, as in an electride, count as an atom's unless the density has a maximum there.", "The values leave out spin–orbit coupling."], "caution": "The crystal's structure or ground state is in some doubt; see the notes after the results.", "structure": {"cell": {"a": 5.638, "b": 13.753, "c": 13.652}, "sites": [["Na", "8f", 0, 0.1631, 0.0643], ["Sn", "4c", 0, 0.813, 0.25], ["Br", "4c", 0, 0.2912, 0.25], ["Br", "8f", 0, 0.0499, 0.6134], ["Br", "8f", 0, 0.3236, 0.5926]], "relaxed_in": "r²SCAN+rVV10", "starting_structure": "a calculated one from the Alexandria database"}, "values": {"mean_charges_e": {"Na": 0.88, "Sn": 1.45, "Br": -0.64}, "charges_of_unlike_sites_e": {"Br1": -0.61, "Br2": -0.61, "Br3": -0.69}, "mean_basin_volumes_Å3": {"Na": 9.8, "Sn": 18.8, "Br": 41.4}}, "ground_state": {"method": "r²SCAN+rVV10", "program": "our DFT code", "energy_above_hull_meV_per_atom": 94, "magnetic_order": "none"}, "notes_on_the_results": {"notes": ["The basins leave out 7% of the cell, where the density is under 0.001 electrons per bohr³.", "The remaining notes are on the crystal's structure and ground state.", "In our runs, under 1% of the halogen-rich crystals that began from a measured structure were metals without moments. So the real crystal may distort, split its valences or take moments, and have a gap, though HSE06 seldom opened one in such a metal's own structure."]}, "run_times": {"this_property": ["Our DFT code, r²SCAN+rVV10 single point with Bader charges (16 atoms, 180 k-points): 14 s on 16 vCPUs (Intel Xeon)."]}}